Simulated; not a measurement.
{"formula": "YSc5Al6", "space_group": "Immm", "property": "relaxed structure and formation energy", "method": {"name": "r²SCAN", "program": "dft", "known_error": "On alloys and other crystals with few anions or none in our tests, it missed measured formation enthalpies by 0.05 eV per atom and volumes by 1.5% on average. Its competing phases and elements may have used any of our builds. Put on one zero, their energies agreed within 0.13 meV per atom in nine of ten, but about one magnetic run in fifty ended in another state."}, "notes": ["A learned potential took the relaxation's first steps, and DFT finished it. No distortion of lower symmetry was looked for, except any that an order of spins or orbitals brings, so the crystal may be unstable against one.", "The hull is built from a list of measured and predicted phases of these elements, in the same method. Most of those were relaxed by a learned potential and then loosely by DFT, which in a few left the potential's cell as it was.", "In our tests the cohesive energies of 22 transition metals missed by 0.4 eV per atom on average, and a compound carries its elements' errors in proportion.", "The states at the Fermi level are averaged over about 0.1 eV.", "A label such as Sc1 counts that element's sites, in the structure's order.", "The formation energy is relative to hcp Y (ferromagnetic in r²SCAN, unlike the real metal; the moments lower that metal by about 40 meV per Y atom), hcp Sc (ferromagnetic in r²SCAN, unlike the real metal; the moments lower that metal by about 40 meV per Sc atom) and fcc Al.", "Our list of phases has no other structure of this formula, so none was compared."], "values": {"formation_energy_eV_per_atom": -0.454, "energy_above_hull_meV_per_atom": 27, "cohesive_energy_eV_per_atom": 4.27, "band_gap_eV": 0.0, "states_at_fermi_level_per_eV_per_atom": 0.35, "unenhanced_sommerfeld_coefficient_mJ_per_K2_per_mol_of_atoms": 0.83, "density_g_per_cm3": 3.32, "volume_Å3_per_atom": 19.82, "magnetic_order": "none", "dimensions_of_bonding": 3, "is_polar": false, "nearest_neighbours_Å": {"Sc–Al": 2.88, "Y–Al": 3.03}, "neighbours": {"Y": "8 Al (4 at 3.03 and 4 at 3.04 Å) and 6 Sc (4 at 3.37 and 2 at 3.40 Å)", "Sc1": "8 Al (4 at 2.88 and 4 at 2.97 Å), 2 Y at 3.40 Å and 4 Sc at 3.44 Å", "Sc2": "8 Al (4 at 2.91 and 4 at 2.92 Å) and 6 Sc (2 at 3.41, 2 at 3.43 and 2 at 3.44 Å)", "Sc3": "8 Al (2 at 2.91, 2 at 2.98 and 4 at 2.99 Å), 2 Y at 3.37 Å and 4 Sc (2 at 3.41 and 2 at 3.43 Å)", "Al1": "6 Sc (2 at 2.88, 2 at 2.91 and 2 at 2.98 Å), 2 Y at 3.03 Å and 1 Al at 3.15 Å", "Al2": "7 Sc at 2.91 to 2.99 Å, 1 Y at 3.04 Å and 3 Al (1 at 3.28 and 2 at 3.33 Å)"}, "lowest_mixture_of_other_formulas": [{"formula": "ScAl", "space_group": "Pbam", "share_of_atoms": 0.75, "formation_energy_eV_per_atom": -0.479, "structure_is_from": "OQMD"}, {"formula": "Y2ScAl3", "space_group": "P6_3/mmc", "share_of_atoms": 0.25, "formation_energy_eV_per_atom": -0.486, "structure_is_from": "our own calculations"}], "energy_above_that_mixture_meV_per_atom": 27}, "structure": {"cell": {"a": 4.825, "b": 6.809, "c": 14.48}, "sites": [["Y", "2a", 0, 0, 0], ["Sc", "2d", 0.5, 0, 0.5], ["Sc", "4i", 0, 0, 0.3309], ["Sc", "4j", 0.5, 0, 0.1628], ["Al", "4h", 0, 0.2316, 0.5], ["Al", "8l", 0, 0.2594, 0.1708]], "relaxed_in": "r²SCAN", "before_relaxation": {"source": "a calculated one from the Alexandria database", "space_group": "Immm", "cell": {"a": 4.852, "b": 6.77, "c": 14.555}, "sites": [["Y", "2a", 0, 0, 0], ["Sc", "2d", 0.5, 0, 0.5], ["Sc", "4i", 0, 0, 0.331], ["Sc", "4j", 0.5, 0, 0.1627], ["Al", "4h", 0, 0.2317, 0.5], ["Al", "8l", 0, 0.2591, 0.1709]]}}, "notes_on_the_results": {"notes": ["The relaxed crystal is itself among the listed phases, one from Alexandria.", "No lower state came from starting with parallel spins. The first, coarse run had moments, which died in the relaxation."]}, "run_times": {"relaxation_and_ground_state": ["The learned potential PET-MAD, first guess at the structure, which DFT may not use (12 atoms): 20 s on 4 vCPUs (AMD EPYC).", "r²SCAN single point, 4 runs (12 atoms): from 8 s (135 k-points, light settings) to 15 s (48 k-points, spin-polarised) on 4 vCPUs (AMD EPYC), summing to 48 s.", "r²SCAN single point (12 atoms, 432 k-points): 7 s on 16 vCPUs (AMD EPYC).", "r²SCAN relaxation, 2 runs (12 atoms, 160 k-points, spin-polarised, 4 steps): 13 to 15 s each on 16 vCPUs (AMD EPYC).", "r²SCAN single point with band energies (12 atoms, 192 k-points, bands at 175 k-points): 10 s on 16 vCPUs (AMD EPYC).", "Together these used 17 vCPU-minutes."]}}